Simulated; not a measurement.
{"formula": "SeO2", "space_group": "P4_12_12", "property": "electric field gradients and quadrupole couplings", "method": {"name": "r²SCAN", "program": "dft", "known_error": "In our tests on 74 crystals, 83 quadrupole couplings of various elements lay typically 10% from the measured ones, and within 25% four times in five, though small ones can be far off."}, "notes": ["The gradients are for atoms at rest. Vzz is the tensor's principal value of largest size. A coupling is the size of eQVzz/h, for the isotope's tabulated quadrupole moment Q (Stone, IAEA, INDC(NDS)-0833, 2021).", "The remaining notes are on the crystal's structure and ground state.", "The gap in r²SCAN is typically 20 to 30% too narrow, by our tests."], "structure": {"cell": {"a": 4.967, "c": 7.152}, "sites": [["Se", "4a", 0.0624, 0.0624, 0], ["O", "8b", 0.1452, 0.253, 0.183]], "relaxed_in": "r²SCAN", "starting_structure": "a calculated one from the Alexandria database"}, "values": {"sites": {"Se": {"Vzz_1e21_V_per_m2": -37.4, "asymmetry": 0.69}, "O": {"Vzz_1e21_V_per_m2": 14.6, "asymmetry": 0.18, "Vzz_axis": "towards a neighbouring Se", "isotope": "17O", "quadrupole_coupling_size_MHz": 9.03, "highest_NQR_line_MHz": 2.69}}}, "ground_state": {"method": "r²SCAN", "program": "dft", "energy_above_hull_meV_per_atom": 57, "magnetic_order": "none"}, "notes_on_the_results": {"notes": ["By Löwdin's projections, O's p orbital along the axis of Vzz holds 1.37 electrons, and the two across it 1.77 each on average. These counts move charge from anions to cations, so they compare only between sites with like neighbours, and to about 0.03 electron. In our tests such counts followed large changes of a gradient, but not always those of about 10%.", "The remaining notes are on the crystal's structure and ground state.", "The crystal lies 57 meV per atom above another structure of this formula, a measured one (COD 9008418) in space group P4_2/mbc, whose strongest bonds, judged by their lengths, form chains."]}, "run_times": {"this_property": ["r²SCAN single point with electric field gradients (12 atoms, 216 k-points): 10 s on 4 vCPUs (AMD EPYC).", "r²SCAN single point (12 atoms, 216 k-points): 17 s on 4 vCPUs (AMD EPYC).", "Together these used 1.8 vCPU-minutes."]}}